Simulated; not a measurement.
{"formula": "BaBiO3", "space_group": "P2_1/c", "property": "electric field gradients and quadrupole couplings", "method": {"name": "r²SCAN", "program": "dft", "known_error": "In our tests on 74 crystals, 83 quadrupole couplings of various elements lay typically 10% from the measured ones, and within 25% four times in five, though small ones can be far off."}, "notes": ["The gradients are for atoms at rest. Vzz is the tensor's principal value of largest size. A coupling is the size of eQVzz/h, for the isotope's tabulated quadrupole moment Q (Stone, IAEA, INDC(NDS)-0833, 2021, and for Bi arXiv:2503.19488). A site's number counts its element's sites in the structure's order. The gradients are calculated with harder PAW data than usual, which can change the gradients at elements other than Bi by about a tenth.", "Spin–orbit coupling is left out, which can move the gradients at and beside Bi. In our tests it moved some heavy elements' by next to nothing, and Bi's in Bi₂Se₃ by over half."], "caution": "The crystal's structure or ground state is in some doubt; see the notes after the results.", "structure": {"cell": {"a": 6.2, "b": 6.155, "c": 10.645, "beta": 125.31}, "sites": [["Ba", "4e", 0.243, 0.0103, 0.7491], ["Bi", "2a", 0, 0, 0], ["Bi", "2d", 0.5, 0, 0.5], ["O", "4e", 0.187, 0.2455, 0.461], ["O", "4e", 0.2127, 0.7295, 0.4616], ["O", "4e", 0.3102, 0.0071, 0.2395]], "relaxed_in": "r²SCAN", "starting_structure": "a measured one from the Crystallography Open Database"}, "values": {"sites": {"Ba": {"Vzz_1e21_V_per_m2": -6.52, "asymmetry": 0.37, "isotope": "137Ba", "quadrupole_coupling_size_MHz": 37.2, "highest_NQR_line_MHz": 19.0}, "Bi1": {"Vzz_1e21_V_per_m2": -1.26, "asymmetry": 0.8, "Vzz_axis": "at 47° to its shortest bond (to O)", "isotope": "209Bi", "quadrupole_coupling_size_MHz": 12.9, "highest_NQR_line_MHz": 2.03}, "Bi2": {"Vzz_1e21_V_per_m2": 1.26, "asymmetry": 0.79, "Vzz_axis": "at 41° to its shortest bond (to O)", "isotope": "209Bi", "quadrupole_coupling_size_MHz": 12.8, "highest_NQR_line_MHz": 2.02}, "O1": {"Vzz_1e21_V_per_m2": 10.8, "asymmetry": 0.01, "isotope": "17O", "quadrupole_coupling_size_MHz": 6.68, "highest_NQR_line_MHz": 2.0}, "O2": {"Vzz_1e21_V_per_m2": 10.8, "asymmetry": 0.02, "isotope": "17O", "quadrupole_coupling_size_MHz": 6.72, "highest_NQR_line_MHz": 2.01}, "O3": {"Vzz_1e21_V_per_m2": 10.9, "asymmetry": 0.05, "isotope": "17O", "quadrupole_coupling_size_MHz": 6.73, "highest_NQR_line_MHz": 2.02}}}, "ground_state": {"method": "r²SCAN", "program": "dft", "energy_above_hull_meV_per_atom": 0, "magnetic_order": "none"}, "notes_on_the_results": {"notes": ["By Löwdin's projections, Bi1's p orbital along the axis of Vzz holds 0.57 electrons, and the two across it 0.57 each on average; Bi2's p orbital along the axis of Vzz holds 0.53 electrons, and the two across it 0.53 each on average. These counts move charge from anions to cations, so they compare only between sites with like neighbours, and to about 0.03 electron. So small an imbalance says little about the gradient.", "The remaining notes are on the crystal's structure and ground state.", "In r²SCAN, a gap as narrow as this crystal's is often half the real one, or less."]}, "run_times": {"this_property": ["r²SCAN single point with electric field gradients (20 atoms, 108 k-points, 800 eV cutoff): 18 s on 16 vCPUs (AMD EPYC).", "r²SCAN single point (20 atoms, 108 k-points): 10 s on 16 vCPUs (AMD EPYC).", "Together these used 7.5 vCPU-minutes."]}}